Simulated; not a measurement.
{"formula": "Ca2AlSbO6", "space_group": "P2_1/c", "property": "surface energy and band edges", "of": {"face": "(0 1 0)", "termination": "2 O, with Ca at 0.93 Å beneath it as cut"}, "method": {"name": "r²SCAN on a slab, with HSE06 for the band edges that are marked so", "program": "dft", "known_error": "In our tests on ten faces, ionisation energies were on average 0.4 eV off in HSE06 and 0.8 in r²SCAN, and up to 1.1 and 1.7 too low (MgO), and seven faces' affinities 0.3 and 0.4 eV off on average, and up to 0.9 and 1.2; the surface energy is untested."}, "notes": ["The band edges are the crystal's own, and leave out the face's states in the gap.", "The cut breaks 14.7 Ca–O (2.44 to 2.58 Å), 4.9 Al–O (1.92 Å) and 4.9 Sb–O (1.98 Å) bonds per nm², besides 4.9 Ca–O (3.06 Å) contacts, for the two new faces together.", "The slab is bare and stoichiometric. A learned potential (PET-OMat) chose its cut and starting positions, from which r²SCAN relaxed it, with its middle held. A reconstruction may have been missed.", "The values leave out spin–orbit coupling.", "The remaining notes are on the crystal's structure and ground state.", "The gap in r²SCAN is typically 20 to 30% too narrow, by our tests."], "structure": {"cell": {"a": 5.354, "b": 5.417, "c": 9.285, "beta": 125.07}, "sites": [["Ca", "4e", 0.2407, 0.0394, 0.7493], ["Al", "2a", 0, 0, 0], ["Sb", "2d", 0.5, 0, 0.5], ["O", "4e", 0.1662, 0.2148, 0.4601], ["O", "4e", 0.2464, 0.7075, 0.4603], ["O", "4e", 0.322, 0.0185, 0.2457]], "relaxed_in": "r²SCAN", "starting_structure": "a calculated one from the Alexandria database", "slab": {"atoms": 60, "thickness_A": 16.3, "surface_cell": {"a": 5.35, "b": 7.6, "gamma": 90.1}}}, "values": {"surface_energy_J_per_m2": 1.67, "ionisation_energy_eV": 7.18, "electron_affinity_eV": 3.05, "ionisation_energy_hse06_eV": 7.95, "electron_affinity_hse06_eV": 2.81, "gap_at_face_eV": 2.17, "filled_surface_states_above_valence_top_eV": 0.97, "empty_surface_states_below_conduction_bottom_eV": 0.98, "tensile_surface_stress_averaged_over_directions_N_per_m": 0.9, "outer_atoms_move_out_from_slab_middle_A": {"O": {"least": -0.19, "greatest": -0.09}}}, "ground_state": {"method": "r²SCAN", "program": "dft", "energy_above_hull_meV_per_atom": 0, "magnetic_order": "none"}, "run_times": {"this_property": ["The learned potential PET-OMat, first guess at the structure, which DFT may not use (20 atoms): 15 s on 4 vCPUs (AMD EPYC).", "The learned potential PET-OMat, screening and relaxations of candidate slabs, 3 runs (at most 128 atoms): from 92 s (1 face) to 11 min (14 faces) on 16 vCPUs (Intel Xeon), summing to 14 min.", "r²SCAN single point, 8 runs (cell with vacuum): from 15 s (40 atoms, 12 k-points) to 29 s (60 atoms, 16 k-points) on 16 vCPUs, summing to 2.9 min.", "r²SCAN single point, 5 runs: from 13 s (20 atoms, 60 k-points) to 33 s (40 atoms, 6 k-points, cell with vacuum) on 4 vCPUs, summing to 1.8 min.", "r²SCAN relaxation in a fixed cell, 6 runs (9 k-points, cell with vacuum): from 18 s (40 atoms, 5 steps) to 30 s (60 atoms, 6 steps) on 16 vCPUs (AMD EPYC), summing to 2.4 min.", "r²SCAN single point with band energies, 3 runs (60 atoms, cell with vacuum): from 65 s (12 k-points, bands at 22 k-points) to 1.8 min (16 k-points, bands at 38 k-points) on 16 vCPUs (AMD EPYC), summing to 4.0 min.", "r²SCAN single point with band energies, 2 runs (20 atoms, bands at 1 k-point): 10 s (24 k-points) and 11 s (36 k-points) on 4 vCPUs (AMD EPYC).", "HSE06 single point, 4 runs: from 12 s (20 atoms, 24 k-points) to 53 s (40 atoms, 9 k-points, cell with vacuum) on 16 vCPUs (AMD EPYC), summing to 2.5 min.", "Together these used 7.1 vCPU-hours.", "These runs were for 3 cuts of its faces together."]}}